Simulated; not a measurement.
{"formula": "C10H12N2OS2", "space_group": "P-1", "property": "Bader charges", "method": {"name": "r²SCAN+rVV10, with Bader's analysis of the density", "program": "our DFT code", "known_error": "In our tests on over 100 crystals, our DFT code's and VASP's mean charges of an element differed by 0.01 e in the median, and by about 0.3 e at most, in perchlorates, where our DFT code's match a calculation with all the electrons."}, "notes": ["Sites are numbered by element in the order of the structure's list, and are given only where an element's atoms differ by 0.05 e or more.", "A Bader charge is not an oxidation state: in a salt it's usually smaller, and in an alloy it also counts how the atoms share the space.", "Our own script averages the atoms' charges, and gives any maximum of the density on a bond between two like atoms of a non-metal or metalloid to those atoms.", "The remaining notes are on the crystal's structure and ground state.", "In a crystal of molecules, the gap in r²SCAN+rVV10 was typically 35 to 45% narrower than by G₀W₀ in our tests."], "values": {"mean_charges_e": {"C": 0.15, "H": 0.09, "O": -1.16, "N": -0.83, "S": 0.1}, "charges_of_unlike_sites_e": {"C1": -0.05, "C2": -0.01, "C3": -0.15, "C4": -0.01, "C5": 0.02, "C6": -0.03, "C7": 0.11, "C8": 0.52, "C9": 0.66, "C10": 0.44, "H1": 0.05, "H2": 0.08, "H3": 0.07, "H4": 0.08, "H5": 0.06, "H6": 0.08, "H7": 0.46, "H8": 0.05, "H9": 0.04, "H10": 0.06, "H11": 0.05, "H12": 0.06, "N1": -0.88, "N2": -0.78, "S1": -0.01, "S2": 0.22}, "mean_basin_volumes_Å3": {"C": 9.9, "H": 6.2, "O": 14.2, "N": 12.9, "S": 27.4}}, "structure": {"cell": {"a": 4.543, "b": 11.183, "c": 11.675, "alpha": 66.56, "beta": 86.38, "gamma": 91.37}, "sites": [["C", "2i", 0.0237, 0.3038, 0.1055], ["C", "2i", 0.0728, 0.1535, 0.3179], ["C", "2i", 0.0899, 0.3445, 0.5712], ["C", "2i", 0.1271, 0.7795, 0.64], ["C", "2i", 0.1552, 0.1952, 0.1893], ["C", "2i", 0.1756, 0.627, 0.8533], ["C", "2i", 0.1751, 0.1298, 0.7844], ["C", "2i", 0.2474, 0.6673, 0.725], ["C", "2i", 0.3708, 0.1316, 0.14], ["C", "2i", 0.459, 0.5148, 0.2419], ["H", "2i", 0.0781, 0.3339, 0.0058], ["H", "2i", 0.1466, 0.6778, 0.4053], ["H", "2i", 0.137, 0.3855, 0.47], ["H", "2i", 0.1711, 0.0687, 0.384], ["H", "2i", 0.1703, 0.4122, 0.6097], ["H", "2i", 0.1917, 0.8109, 0.541], ["H", "2i", 0.2359, 0.9674, 0.9419], ["H", "2i", 0.2729, 0.5433, 0.9207], ["H", "2i", 0.3219, 0.4972, 0.1759], ["H", "2i", 0.3238, 0.5518, 0.2995], ["H", "2i", 0.3611, 0.4126, 0.8084], ["H", "2i", 0.4206, 0.1732, 0.0382], ["O", "2i", 0.4283, 0.6036, 0.6745], ["N", "2i", 0.3017, 0.0182, 0.8481], ["N", "2i", 0.4985, 0.0302, 0.2113], ["S", "2i", 0.0637, 0.8065, 0.143], ["S", "2i", 0.2872, 0.1974, 0.6247]], "relaxed_in": "r²SCAN+rVV10", "starting_structure": "a measured one from the Crystallography Open Database"}, "ground_state": {"method": "r²SCAN+rVV10", "program": "our DFT code", "energy_above_hull_meV_per_atom": 236, "magnetic_order": "none"}, "notes_on_the_results": {"notes": ["The remaining notes are on the crystal's structure and ground state.", "Its volume ends 7% smaller than in the measured structure from which it began. The calculation leaves out thermal and zero-point expansion."]}, "run_times": {"this_property": ["Our DFT code, r²SCAN+rVV10 single point with Bader charges (54 atoms, 72 k-points): 34 s on 16 vCPUs (AMD EPYC)."]}}